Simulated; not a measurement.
{"formula": "RuAl2", "space_group": "Fddd", "property": "barrier to an atom's migration", "of": {"atom": "Al", "mechanism": "interstitial", "path": "the easiest"}, "method": {"name": "r²SCAN in a supercell, on paths from nudged elastic bands in the learned potential PET-MAD", "program": "The DFT code, with UPET 0.3.1 and ASE 3.30 for the paths", "known_error": "For insulators' own interstitials we have compared only four barriers with measurements, and plain r²SCAN was 0.2 to 0.4 eV too low for F in three fluorites, and 0.06 for Ag in AgBr."}, "notes": ["The barrier is the least energy, above the lowest form of one isolated interstitial, at which the hops that were found join into an endless path. The energy to make the interstitial, its binding to other defects, and zero-point motion are left out.", "The supercell has 48 atoms and repeats every 9.3 Å, with the crystal's lattice held. The supercell is neutral, but its interstitial may pass charge to the crystal's bands, and a real one may be charged.", "The potential's own values and the hops' lengths come from structures that the learned potential PET-MAD relaxed and DFT didn't. The potential was trained on r²SCAN.", "For such a defect a potential can be much farther from DFT than for a simple ion in a salt.", "Fixed settings of the search for hops, unless a run says otherwise: BFGS relaxes the defect's forms to 0.015 eV/Å or for 150 steps, whichever comes first. A band starts with 5 to 9 images between its ends, and has springs of 1 eV/Å² and the improved tangent. FIRE moves it to 0.3 eV/Å or for 25 steps, and then, with its top image climbing and looser limits for the others, to 0.04 eV/Å or for 80 steps. A band that passes a resting place is split there. A top image that hasn't settled is then moved on its own, by BFGS. A hop is given up if its ends relax to other places, if over 0.12 eV/Å is left on its top image, or if an atom jumps over 2.2 Å between images. In a larger cell BFGS relaxes each form and saddle to 0.01 eV/Å or for 110 steps, with a saddle kept from moving along its band. Any band still running 120 minutes into the search is stopped, and so is any relaxation at 180 minutes.", "Fixed settings of DFT's correction of a hop: it takes up to 10 quasi-Newton steps, which start from the potential's force constants and move no atom over 0.2 Å. They end once the next is predicted to change the energy by under 0.02 eV, or 0.06 after the last that is allowed, and that change is added. A saddle whose first forces reach 0.15 eV/Å (rms) is also tested by a step off it, if any step is left.", "The remaining notes are on the crystal's structure and ground state.", "In an intermetallic compound, boride, carbide or silicide of a transition metal, the gap in r²SCAN can be too wide as well as too narrow."], "caution": "Some of these results are doubtful; see the notes after them.", "values": {"barrier_eV": 0.48, "path_crosses_the_crystal": "in all three directions", "hops_calculated_in_DFT": [{"between": "two like interstitial sites", "atoms_move_by_Å": [1.83, 1.82], "saddle_above_the_lowest_form_eV": 0.48}, {"between": "two like interstitial sites", "atoms_move_by_Å": [1.82, 1.66], "saddle_above_the_lowest_form_eV": 0.48}], "neighbours_of_the_atom_that_moves_farthest": {"at_the_limiting_saddle": "4 Al at 2.23 to 2.45 Å and 3 Ru at 2.37 to 2.59 Å", "nearest_other_atom_there": "Ru at 2.81 Å"}, "by_the_learned_potential_alone": {"barrier_without_size_correction_eV": 0.22, "energies_along_the_limiting_hop_without_size_correction_eV": [0.0, 0.09, 0.19, 0.22, 0.2, 0.1, 0.01], "limiting_hop_bows_by_Å": 0.2}}, "structure": {"origin_choice": 2, "cell": {"a": 4.707, "b": 7.979, "c": 8.783}, "sites": [["Ru", "8a", 0.125, 0.125, 0.125], ["Al", "16f", 0.125, 0.454, 0.125]], "relaxed_in": "r²SCAN", "starting_structure": "a calculated one from the Materials Project"}, "ground_state": {"method": "r²SCAN", "program": "dft", "energy_above_hull_meV_per_atom": 0, "magnetic_order": "none"}, "notes_on_the_results": {"notes": ["The barrier in all three directions came out 0.06 eV below that of the easiest path, which can't be so. The two calculations differ in their size corrections or in the hops that they took to DFT, and both are that unsure.", "As the potential relaxes it in this supercell, without DFT, the interstitial is at (0.62, 0.12, 0.02), with 4 Al at 2.24 to 2.27 Å and 4 Ru at 2.49 to 2.54 Å.", "The barrier isn't corrected for the strain between the defect and its periodic copies, which is often worth 0.1 eV. The potential's correction, from a cell of 288 atoms (16.6 Å), wasn't applied, since the potential is too far from r²SCAN here.", "The supercell's net moment is 0.9 μB with the interstitial at rest, and 2.4 at the saddle. Each was started from one pattern of spins, and other states of the spins or orbitals, which weren't searched, could shift the barrier.", "On the potential's interstitial and saddle, r²SCAN found forces of 0.13 eV/Å (rms). Relaxing them in r²SCAN moved atoms by up to 0.27 Å. That took 3 steps for the interstitial and 1 step for the saddle.", "Joining hops into one network in all three directions takes 0.42 eV with a size correction, by a calculation that rests partly on structures which only the potential relaxed.", "In the supercell the potential has 0.22 eV for the saddle that limits its own easiest path, and on the same structures, with no atom moved, a second potential, PET-OMat, has 0.27 eV.", "The search follows a limited number of forms and hops, and can miss a lower path. Of 6 candidate hops, 5 were followed to a saddle, and 3 of those proved to be several hops in a row."]}, "run_times": {"this_property": ["The learned potential PET-MAD, relaxations and nudged elastic bands for an interstitial's hops (49 atoms, at least 5 paths, minima and saddles relaxed again with 289 atoms): 16 min on 16 vCPUs (AMD EPYC).", "The learned potential PET-MAD, finite-difference Hessian to precondition DFT's steps, 3 runs (49 atoms): 31 to 36 s each on 4 vCPUs (AMD EPYC), summing to 1.7 min.", "r²SCAN single point, 8 runs (49 atoms, 9 k-points, spin-polarised): 11 to 57 s each on 16 vCPUs, summing to 2.8 min.", "Together these used 5.1 vCPU-hours."]}}